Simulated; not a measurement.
{"formula": "RuRhInSn", "space_group": "Pmmm", "property": "orbital make-up of the electronic states", "method": {"name": "r²SCAN, with Löwdin's projections of the states", "program": "our DFT code", "known_error": "In our tests on 61 crystals, our DFT code and VASP agreed within 0.05 eV on a centre and 1 point on a share nine times in ten, but another choice of orbitals often changes a share by 10 to 60% of itself, and typically moves a centre by 0.1 eV, or by 0.3 for an early metal's d and 0.7 for a metal's p."}, "notes": ["Our DFT code projects the states on free atoms' orbitals, made orthogonal by Löwdin's method, and our own script averages over energy, so counts and shares are approximate.", "A shell's centre is the mean energy of the middle 80% of its filled states, over all its element's atoms, and its marks are the means around their 10% and 90% points. Its count includes its share of the bonds, so a formally empty shell has one too.", "Energies are from the Fermi level, and states are counted down to −12 eV, or −17 for In 5s, In 5p, Sn 5s and Sn 5p. A shell may have gaps between its marks, so its centre is a mean and needn't be a level. Weight in a distant band can pull a mark far out, and the centre too.", "Densities of states are of both spins, and are converged to about 5%, except beside narrow peaks and in dips. Those at the Fermi level are averaged over about 0.1 eV, so beside a steep edge they take in its tail.", "The rest of the states lies in shells that aren't named, such as most elements' outer s, or in no orbital, as between the atoms. Most metals' empty p shells aren't projected on, so their neighbours' counts and shares take in part of that weight.", "These states are calculated without spin–orbit coupling, which would split In 5p and Sn 5p."], "structure": {"cell": {"a": 3.241, "b": 4.485, "c": 4.537}, "sites": [["Ru", "1a", 0, 0, 0], ["Rh", "1g", 0, 0.5, 0.5], ["In", "1d", 0.5, 0, 0.5], ["Sn", "1f", 0.5, 0.5, 0]], "relaxed_in": "r²SCAN", "starting_structure": "a calculated one from the Alexandria database"}, "values": {"filled_shells": {"Ru 4d": {"electrons_per_atom": 7.6, "centre_eV": -2.46, "lower_mark_eV": -5.0, "upper_mark_eV": -1.1}, "Rh 4d": {"electrons_per_atom": 8.5, "centre_eV": -2.85, "lower_mark_eV": -5.0, "upper_mark_eV": -1.4}, "In 5s": {"electrons_per_atom": 1.0, "centre_eV": -7.24, "lower_mark_eV": -9.5, "upper_mark_eV": -4.0}, "In 5p": {"electrons_per_atom": 2.0, "centre_eV": -4.56, "lower_mark_eV": -9.1, "upper_mark_eV": -1.8}, "Sn 5s": {"electrons_per_atom": 1.2, "centre_eV": -8.94, "lower_mark_eV": -10.8, "upper_mark_eV": -5.0}, "Sn 5p": {"electrons_per_atom": 2.5, "centre_eV": -4.72, "lower_mark_eV": -8.0, "upper_mark_eV": -1.9}}, "states_at_the_fermi_level_per_eV_per_atom": 0.4, "mean_states_per_eV_per_atom_in_ranges_from_the_fermi_level": {"−1.5 to 0 eV": 0.54, "−0.3 to 0 eV": 0.27, "0 to 0.3 eV": 0.6, "0 to 1.5 eV": 0.54}, "shares_at_the_fermi_level_percent": {"Ru 4d": 39, "Rh 4d": 29, "Sn 5p": 10, "In 5p": 7, "Sn 5s": 6, "In 5s": 4, "the rest": 5}, "states_at_the_fermi_level_per_eV_per_atom_of_its_element": {"Ru 4d": 0.62, "Rh 4d": 0.47, "In 5s": 0.056, "In 5p": 0.11, "Sn 5s": 0.097, "Sn 5p": 0.15}}, "ground_state": {"method": "r²SCAN", "program": "our DFT code", "energy_above_hull_meV_per_atom": 84, "magnetic_order": "none"}, "notes_on_the_results": {"notes": ["Within 1.5 eV of the Fermi level the density of states, per eV and atom and averaged over about 0.1 eV, is highest (1.31) at the lower end of that range. Within 1.5 eV of the Fermi level it is lowest (0.22) at −0.35 eV."]}, "run_times": {"this_property": ["Our DFT code, r²SCAN single point with density of states (4 atoms, 704 k-points, 4,500-point k-mesh for the density of states): 51 s on 4 vCPUs (AMD EPYC)."]}}